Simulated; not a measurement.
{"formula": "Ca4SiN4", "space_group": "P2_1/c", "property": "point defect", "of": {"defect": "interstitial Ca"}, "method": {"name": "r²SCAN supercell at one k-point, searched from several starting structures in PBEsol, relaxed in VASP, given its energies by single points in our DFT code, corrected for its size, and set against HSE06's band edges", "program": "VASP 6.6.1 for the supercells' structures, with our DFT code for their energies, our DFT code for the band edges and the permittivity, and pydefect 0.10.1 for the correction", "known_error": "This sort of defect wasn't checked systematically, but donors' levels deeper than 0.1 eV were 0.4 eV from measured ones on average, and anion vacancies' 0.6 eV; formation energies were 0.5 eV off for Schottky and Frenkel pairs, nearly all in halides, and a like calculation of neutral oxygen vacancies was 0.8 eV off. All those tests but the oxygen vacancies' had VASP's energies for the supercells, and not our DFT code's. The cells weren't relaxed again in our DFT code, which would usually change the energies only slightly."}, "notes": ["Charges from +2 to 0 were calculated, in a supercell of 72 atoms whose images lie 10.9 Å apart. There, at one mean-value k-point, away from Γ, VASP relaxed six defect structures with PBEsol, and then, with r²SCAN, the best at each charge that the defect held. A relaxation stops, often at its first step in the second functional, once it is predicted to gain under 4 meV more in the first or 8 meV in the second, and that gain is counted. One that runs out of steps may have up to 50 meV left. The size correction (after Kumagai and Oba) uses a static permittivity of 13.2 to 17.7 by axis.", "Only its likeliest places were calculated, so a lower one may have been missed. Only the nearest neighbours are listed, so longer bonds may be left out. HSE06 often makes so wide a gap too narrow, by a few tenths of an eV or, in the widest, by over 2 eV, so levels may lie further from one edge or both than is given, and one just inside the true gap may be missed. The edges' error also passes into the formation energies of charged states, and of those with a shallow or localised carrier.", "The remaining notes are on the crystal's structure and ground state.", "The gap in r²SCAN is typically 20 to 30% too narrow, by our tests."], "caution": "Some of these results are doubtful; see the notes after them.", "values": {"host_band_gap_eV": 2.46, "stable_charges": [2, 1, 0], "further_charges_may_be_stable": true, "transition_levels": [{"charges": "+2/+1", "above_valence_band_eV": 2.33, "below_conduction_band_eV": 0.13, "kind": "shallow donor"}, {"charges": "+1/0", "above_valence_band_eV": 2.43, "below_conduction_band_eV": 0.03, "kind": "shallow donor"}], "formation_energy_with_fermi_level_at_valence_band_top_eV": {"+2": -0.44, "+1": 1.9, "0": 4.33}, "formation_energy_with_fermi_level_in_mid_gap_eV": 2.03, "growth_for_these_energies": {"favours_the_defect": "most", "chemical_potentials_from_elements_at_0_K_eV": {"Ca": -0.25}, "in_equilibrium_with": ["solid Ca₅Si₂N₆ from the Materials Project", "solid Ca₂N from the Materials Project"]}, "opposite_growth": {"chemical_potentials_from_elements_at_0_K_eV": {"Ca": -1.02}, "in_equilibrium_with": ["N₂ gas at 1000 K and 1 bar", "solid Ca₅Si₂N₆ from the Materials Project"], "adds_to_formation_energy_eV": 0.77}}, "structure": {"cell": {"a": 9.138, "b": 5.958, "c": 10.952, "beta": 116.29}, "sites": [["Ca", "4e", 0.0459, 0.0805, 0.3787], ["Ca", "4e", 0.149, 0.0776, 0.154], ["Ca", "4e", 0.3548, 0.6514, 0.2317], ["Ca", "4e", 0.4194, 0.244, 0.4563], ["Si", "4e", 0.233, 0.6464, 0.4516], ["N", "4e", 0.0941, 0.7458, 0.5114], ["N", "4e", 0.1626, 0.0684, 0.8256], ["N", "4e", 0.3001, 0.621, 0.8885], ["N", "4e", 0.3984, 0.5306, 0.6047]], "relaxed_in": "r²SCAN", "starting_structure": "a measured one from the Crystallography Open Database"}, "ground_state": {"method": "r²SCAN", "program": "our DFT code", "energy_above_hull_meV_per_atom": 0, "magnetic_order": "none"}, "notes_on_the_results": {"notes": ["Aligned by the mean electrostatic potential, HSE06's valence-band top lies 0.52 eV below r²SCAN's, and its conduction-band bottom 0.11 eV above r²SCAN's, whose gap is 1.84 eV with the supercell's settings. Unless it is said below, a deep level stays put while those edges move, so its depth changes by that edge's shift.", "The formation energies and levels are from single points in our DFT code with r²SCAN, at the same k-point, on the structures that VASP relaxed: the perfect cell's and the defect's at a charge of +2. The elements' energies are our DFT code's too, as the chemical potentials are. The structures, the spins, the orbitals that decide which states count and the band masses are VASP's. So are r²SCAN's own gap and band edges above.", "The level (+2/+1) is shallow: no deeper state of its electron was found by a search that began in PBEsol, and a hydrogen-like model with a calculated band mass of 0.53 free-electron masses binds it by roughly 0.13 eV. The level (+1/0) is shallow: no deeper state of its electron was found by a search that began in PBEsol, and a hydrogen-like model with a calculated band mass of 0.53 free-electron masses binds it by roughly 0.033 eV.", "At a charge of +2, it has 4 N at 2.38 to 2.67 Å and 3 Ca at 2.58 to 2.88 Å.", "From its element at 0 K, whatever else that would form, it costs 0.25 eV less.", "No run was made at a negative charge, since the search stops where PBEsol shows no level of the defect's own for more electrons, so such a state isn't ruled out.", "N₂ is taken as no richer than at 1000 K and 1 bar, and all else is at 0 K. With the Fermi level less than 0.22 eV above the valence-band top its energy is below zero, so it would form until it had pushed the Fermi level back.", "The remaining notes are on the crystal's structure and ground state.", "Learned potentials relaxed some other structures of this formula and put them higher, and DFT didn't calculate them, so one may still be lower."]}, "run_times": {"this_property": ["Our DFT code, r²SCAN single point (36 atoms, 24 k-points): 13 s on 4 vCPUs (Intel Xeon 6975P-C).", "Our DFT code, HSE06 single point (36 atoms, 24 k-points): 2.1 min on 32 vCPUs (AMD EPYC).", "Our DFT code, r²SCAN single point with band energies (36 atoms, 50 k-points, bands at 4 k-points): 9 s on 16 vCPUs (AMD EPYC).", "Our DFT code, r²SCAN DFPT Γ-point phonons, permittivity and Born charges with their ground state (36 atoms, 36 k-points, further k-points of its own for the field's response): 1.9 min on 16 vCPUs (AMD EPYC).", "pydefect, finite-size charge corrections, 5 runs: 2 to 4 s each on 4 vCPUs (Intel Xeon), summing to 12 s.", "Our DFT code, r²SCAN single point, 2 runs (1 k-point): 48 s (72 atoms) and 74 s (73 atoms, charged cell) on 4 vCPUs (Intel Xeon).", "Its runs, timed or not, include those on the perfect crystal, and any on an element, but not those behind its hull of competing phases."]}}